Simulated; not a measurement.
{"formula": "LaZnSi", "space_group": "Pmmm", "property": "magnetic ground state among collinear orders", "method": {"name": "r²SCAN", "program": "dft", "known_error": "On metals with no moment on V to Ni or in an f shell in our tests, it told rightly whether a magnet has a net moment or is an antiferromagnet in 4 of 7, gave moments to 7 of 18 that have no magnetic order, and made weak magnets' moments several times too large. Its competing phases and elements may have used any of our builds. Put on one zero, their energies agreed within 0.13 meV per atom in nine of ten, but about one magnetic run in fifty ended in another state."}, "notes": ["The moments are spins alone, and a site's is that within a sphere whose radius is about 0.4 of its atom's shortest bond.", "A label such as La2 counts that element's sites, in the structure's order.", "The polarisation is averaged over about 0.1 eV.", "This is the lowest state found from seven collinear starts."], "caution": "Some of these results are doubtful; see the notes after them.", "structure": {"cell": {"a": 4.206, "b": 4.415, "c": 7.256}, "sites": [["La", "1a", 0, 0, 0], ["La", "1d", 0.5, 0, 0.5], ["Zn", "2r", 0, 0.5, 0.3301], ["Si", "2t", 0.5, 0.5, 0.164]], "relaxed_in": "r²SCAN", "starting_structure": "a calculated one from the Alexandria database"}, "values": {"magnetic_order": "ferromagnetic", "kind_of_order_is_decided_in_this_method": false, "net_moment_μB_per_formula_unit": 0.17, "magnetisation_T": 0.029, "site_moments_μB": {"La2": 0.07}, "spin_polarisation_at_fermi_level_percent": 8}, "ground_state": {"method": "r²SCAN", "program": "dft", "energy_above_hull_meV_per_atom": 22}, "notes_on_the_results": {"notes": ["Its moments are too faint for the states to be ranked, so the kind of order isn't decided.", "The crystal lies 22 meV per atom above another structure of this formula, one built by analogy with a form of LaZnSn, in space group P6_3/mmc.", "DFT often gives a metal weak moments that the real one lacks, so this one's may not be real."]}}